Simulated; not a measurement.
{"formula": "CaZnOSe", "space_group": "Pnma", "property": "spin–orbit splittings at the band edges", "method": {"name": "r²SCAN with spin–orbit coupling", "program": "dft", "known_error": "In our tests on 11 semiconductors with no atom heavier than tellurium, r²SCAN's split-off energies were typically 5% under the measured ones (in Carrier and Wei, arXiv:cond-mat/0403409), while its gaps are usually too narrow, and its spin splittings have had only one test against measurement (Sakano et al., arXiv:1205.3005)."}, "notes": ["The bands, and so the gap, were made self-consistent with spin–orbit coupling, with no atom moved.", "The crystal has an inversion, which with time reversal keeps every level twofold, so no band's spins are split.", "The remaining notes are on the crystal's structure and ground state.", "The gap in r²SCAN is typically 20 to 30% too narrow, by our tests."], "values": {"r²SCAN_gap_without_the_coupling_eV": 2.66, "r²SCAN_gap_with_the_coupling_eV": 2.63, "valence_top_at": "Γ", "conduction_bottom_at": "Γ", "valence_spin_splitting_meV": 0, "valence_spin_splitting_coefficient_α_eV_Å": 0, "conduction_spin_splitting_meV": 0, "conduction_spin_splitting_coefficient_α_eV_Å": 0}, "structure": {"cell": {"a": 5.887, "b": 3.872, "c": 13.339}, "sites": [["Ca", "4c", 0.2426, 0.25, 0.0961], ["Zn", "4c", 0.1456, 0.25, 0.8081], ["O", "4c", 0.3106, 0.25, 0.6839], ["Se", "4c", 0.2397, 0.25, 0.4141]], "relaxed_in": "r²SCAN", "starting_structure": "a calculated one from the Open Quantum Materials Database"}, "ground_state": {"method": "r²SCAN", "program": "dft", "energy_above_hull_meV_per_atom": 36, "magnetic_order": "none"}, "notes_on_the_results": {"notes": ["Without the coupling, neither edge is a threefold level that lies clear of the other bands, so no split-off energy is given."]}, "run_times": {"this_property": ["r²SCAN+SOC single point with band energies (16 atoms, 30 k-points, with a search for the band edges over many further k-points): 34 s on 16 vCPUs (Intel Xeon)."]}}